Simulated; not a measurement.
{"formula": "La2CrN3", "space_group": "C2/c", "property": "orbital make-up of the electronic states", "method": {"name": "r²SCAN, with Löwdin's projections of the states", "program": "our DFT code", "known_error": "In our tests on 61 crystals, our DFT code and VASP agreed within 0.05 eV on a centre and 1 point on a share nine times in ten, but another choice of orbitals often changes a share by 10 to 60% of itself, and typically moves a centre by 0.1 eV, or by 0.3 for an early metal's d and 0.7 for a metal's p."}, "notes": ["Our DFT code projects the states on free atoms' orbitals, made orthogonal by Löwdin's method, and our own script averages over energy, so counts and shares are approximate.", "A shell's centre is the mean energy of the middle 80% of its filled states, over all its element's atoms, and its marks are the means around their 10% and 90% points. Its count includes its share of the bonds, so a formally empty shell has one too.", "What a shell has below the lowest energy that is counted, as in the 2s bands of N, O and F, is left out, so its count can be short.", "Energies are from the Fermi level, and states are counted down to −12 eV. A shell may have gaps between its marks, so its centre is a mean and needn't be a level. Weight in a distant band can pull a mark far out, and the centre too.", "Densities of states are of both spins, and are converged to about 5%, except beside narrow peaks and in dips. Those at the Fermi level are averaged over about 0.1 eV, so beside a steep edge they take in its tail.", "The rest of the states lies in shells that aren't named, such as most elements' outer s, or in no orbital, as between the atoms. Most metals' empty p shells aren't projected on, so their neighbours' counts and shares take in part of that weight.", "The d shell of La is wide enough to take in part of the neighbours' states, so its weight in the filled states and at the Fermi level can be too high.", "The f shell of La is empty in the free atom, so its count is mixed in from other states, and its weight in the filled states and at the Fermi level depends much on the projection.", "The remaining notes are on the crystal's structure and ground state.", "r²SCAN can give a metal moments that are too large, or that the real one lacks, and can choose the wrong order."], "caution": "The crystal's structure or ground state is in some doubt; see the notes after the results.", "values": {"filled_shells": {"La 5d": {"electrons_per_atom": 1.5, "centre_eV": -3.3, "lower_mark_eV": -5.1, "upper_mark_eV": -0.7}, "La 4f": {"electrons_per_atom": 0.2, "centre_eV": -2.53, "lower_mark_eV": -4.5, "upper_mark_eV": -0.4}, "Cr 3d": {"electrons_per_atom": 4.4, "centre_eV": -3.25, "lower_mark_eV": -5.4, "upper_mark_eV": -0.5}, "N 2p": {"electrons_per_atom": 4.0, "centre_eV": -3.73, "lower_mark_eV": -5.3, "upper_mark_eV": -2.1}}, "states_at_the_fermi_level_per_eV_per_atom": 0.27, "mean_states_per_eV_per_atom_in_ranges_from_the_fermi_level": {"−1.5 to 0 eV": 0.33, "−0.3 to 0 eV": 0.25, "0 to 0.3 eV": 0.27, "0 to 1.5 eV": 0.5}, "shares_at_the_fermi_level_percent": {"Cr 3d": 40, "La 5d": 24, "N 2p": 23, "La 4f": 7, "the rest": 5}, "states_at_the_fermi_level_per_eV_per_atom_of_its_element": {"La 5d": 0.2, "La 4f": 0.059, "Cr 3d": 0.65, "N 2p": 0.13}}, "structure": {"cell": {"a": 5.495, "b": 11.027, "c": 12.104, "beta": 93.39}, "sites": [["La", "8f", 0.2325, 0.2045, 0.352], ["La", "8f", 0.243, 0.1058, 0.931], ["Cr", "8f", 0.2287, 0.4996, 0.8308], ["N", "4e", 0, 0.3991, 0.25], ["N", "4e", 0, 0.9975, 0.25], ["N", "8f", 0.1972, 0.3299, 0.8674], ["N", "8f", 0.2369, 0.0981, 0.5366]], "relaxed_in": "r²SCAN", "starting_structure": "a calculated one from the Alexandria database"}, "ground_state": {"method": "r²SCAN", "program": "our DFT code", "energy_above_hull_meV_per_atom": 3, "magnetic_order": "antiferromagnetic"}, "notes_on_the_results": {"notes": ["Within 1.5 eV of the Fermi level the density of states, per eV and atom and averaged over about 0.1 eV, is highest (0.75) at +1.15 eV. Unaveraged, it is under 0.002, as in a gap or a very light band, from about −2.08 to −1.48 eV.", "The remaining notes are on the crystal's structure and ground state.", "The crystal's relaxation began in space group Cmce with 24 atoms in the primitive cell, and didn't keep that symmetry.", "Against the structure on which the magnetic orders were first compared, the lowest one's relaxation strains the crystal by up to 3.2% and shifts atoms by up to 0.61 Å."]}, "run_times": {"this_property": ["Our DFT code, r²SCAN single point with density of states (48 atoms, 72 k-points, 462-point k-mesh for the density of states, spin-polarised): 49 min on 16 vCPUs (AMD EPYC)."]}}